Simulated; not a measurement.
{"formula": "Zr3MnRu4", "space_group": "P4/mmm", "property": "Bader charges", "method": {"name": "r²SCAN, with Bader's analysis of the density", "program": "our DFT code", "known_error": "In our tests on over 100 crystals, our DFT code's and VASP's mean charges of an element differed by 0.01 e in the median, and by about 0.3 e at most, in perchlorates, where our DFT code's match a calculation with all the electrons."}, "notes": ["Sites are numbered by element in the order of the structure's list, and are given only where an element's atoms differ by 0.05 e or more.", "A Bader charge is not an oxidation state: in a salt it's usually smaller, and in an alloy it also counts how the atoms share the space.", "Our own script averages the atoms' charges, and gives any maximum of the density on a bond between two like atoms of a non-metal or metalloid to those atoms.", "Electrons between the atoms, as in an electride, count as an atom's unless the density has a maximum there.", "The remaining notes are on the crystal's structure and ground state.", "A non-collinear magnetic order, of which none was calculated, may be lower.", "r²SCAN can give a metal moments that are too large, or that the real one lacks, and can choose the wrong order."], "values": {"mean_charges_e": {"Zr": 1.55, "Mn": 0.65, "Ru": -1.33}, "charges_of_unlike_sites_e": {"Ru1": -1.5, "Ru2": -1.16}, "mean_basin_volumes_Å3": {"Zr": 12.8, "Mn": 11.6, "Ru": 20.5}}, "structure": {"cell": {"a": 3.234, "c": 12.61}, "sites": [["Zr", "1a", 0, 0, 0], ["Zr", "2g", 0, 0, 0.2624], ["Mn", "1b", 0, 0, 0.5], ["Ru", "2h", 0.5, 0.5, 0.1281], ["Ru", "2h", 0.5, 0.5, 0.3844]], "relaxed_in": "r²SCAN", "starting_structure": "a calculated one from the Alexandria database"}, "ground_state": {"method": "r²SCAN", "program": "our DFT code", "energy_above_hull_meV_per_atom": 27, "magnetic_order": "antiferromagnetic"}, "run_times": {"this_property": ["Our DFT code, r²SCAN single point with Bader charges (32 atoms, 168 k-points, spin-polarised): 2.1 min on 16 vCPUs (AMD EPYC)."]}}